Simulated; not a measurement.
{"formula": "MgTiZnIn", "space_group": "Pmmm", "property": "relaxed structure and formation energy", "method": {"name": "r²SCAN", "program": "dft", "known_error": "On alloys and other crystals with few anions or none in our tests, it missed measured formation enthalpies by 0.05 eV per atom and volumes by 1.5% on average. Its competing phases and elements may have used any of our builds. Put on one zero, their energies agreed within 0.13 meV per atom in nine of ten, but about one magnetic run in fifty ended in another state."}, "notes": ["A learned potential took the relaxation's first steps, and DFT finished it. No distortion of lower symmetry was looked for, except any that an order of spins or orbitals brings, so the crystal may be unstable against one.", "The hull is built from a list of measured and predicted phases of these elements, in the same method. Most of those were relaxed by a learned potential and then loosely by DFT, which in a few left the potential's cell as it was.", "In our tests the cohesive energies of 22 transition metals missed by 0.4 eV per atom on average, and a compound carries its elements' errors in proportion.", "The states at the Fermi level are averaged over about 0.1 eV.", "Our list of phases has no other structure of this formula, so none was compared.", "r²SCAN can give a metal moments that are too large, or that the real one lacks, and can choose the wrong order."], "values": {"formation_energy_eV_per_atom": -0.188, "energy_above_hull_meV_per_atom": 37, "cohesive_energy_eV_per_atom": 2.75, "band_gap_eV": 0.0, "states_at_fermi_level_per_eV_per_atom": 0.31, "unenhanced_sommerfeld_coefficient_mJ_per_K2_per_mol_of_atoms": 0.74, "density_g_per_cm3": 5.8, "volume_Å3_per_atom": 18.06, "magnetic_order": "antiferromagnetic", "kind_of_order_is_decided_in_this_method": true, "net_moment_μB_per_formula_unit": 0.0, "dimensions_of_bonding": 3, "is_polar": false, "nearest_neighbours_Å": {"Mg–Zn": 2.92, "Ti–In": 2.92}, "neighbours": {"Mg": "4 Zn at 2.92 Å, 4 In at 2.94 Å and 4 Ti at 2.97 Å [cuboctahedron]", "Ti": "4 In at 2.92 Å, 4 Zn at 2.94 Å and 4 Mg at 2.97 Å [cuboctahedron]", "Zn": "4 Mg at 2.92 Å, 4 Ti at 2.94 Å and 4 In at 2.97 Å [cuboctahedron]", "In": "4 Ti at 2.92 Å, 4 Mg at 2.94 Å and 4 Zn at 2.97 Å [cuboctahedron]"}, "lowest_mixture_of_other_formulas": [{"formula": "Mg2In", "space_group": "P-62m", "share_of_atoms": 0.375, "formation_energy_eV_per_atom": -0.13, "structure_is_from": "the Materials Project"}, {"formula": "TiZn2", "space_group": "P6_3/mmc", "share_of_atoms": 0.273, "formation_energy_eV_per_atom": -0.29, "structure_is_from": "the Materials Project"}, {"formula": "Ti2ZnIn", "space_group": "P4/mmm", "share_of_atoms": 0.273, "formation_energy_eV_per_atom": -0.283, "structure_is_from": "Alexandria"}, {"formula": "Ti2In5", "space_group": "P4/mbm", "share_of_atoms": 0.08, "formation_energy_eV_per_atom": -0.251, "structure_is_from": "the Materials Project"}], "energy_above_that_mixture_meV_per_atom": 37}, "structure": {"cell": {"a": 4.088, "b": 4.173, "c": 4.234}, "sites": [["Mg", "1a", 0, 0, 0], ["Ti", "1g", 0, 0.5, 0.5], ["Zn", "1f", 0.5, 0.5, 0], ["In", "1d", 0.5, 0, 0.5]], "relaxed_in": "r²SCAN", "before_relaxation": {"source": "a calculated one from the Alexandria database", "space_group": "Pmmm", "cell": {"a": 4.098, "b": 4.183, "c": 4.277}, "sites": [["Mg", "1a", 0, 0, 0], ["Ti", "1g", 0, 0.5, 0.5], ["Zn", "1f", 0.5, 0.5, 0], ["In", "1d", 0.5, 0, 0.5]]}}, "notes_on_the_results": {"notes": ["The formation energy is relative to hcp Mg, ω-Ti (lower in r²SCAN than its usual form), hcp Zn and tetragonal In."]}, "run_times": {"relaxation_and_ground_state": ["The learned potential PET-MAD, first guess at the structure, which DFT may not use (4 atoms): 12 s on 4 vCPUs (Intel Xeon).", "r²SCAN single point, 10 runs: from 7 s (4 atoms, 432 k-points, light settings) to 25 s (8 atoms, 216 k-points, spin-polarised, light settings) on 4 vCPUs (AMD EPYC), summing to 1.8 min.", "r²SCAN single point (8 atoms, 600 k-points, spin-polarised): 11 s on 16 vCPUs (AMD EPYC).", "r²SCAN relaxation, 5 runs (spin-polarised): from 11 s (4 atoms, 500 k-points, 6 steps) to 28 s (4 atoms, 2,904 k-points, 5 steps) on 16 vCPUs (AMD EPYC), summing to 82 s.", "r²SCAN single point with band energies (8 atoms, 600 k-points, bands at 282 k-points, spin-polarised): 15 s on 16 vCPUs (AMD EPYC).", "Together these used 37 vCPU-minutes."]}}